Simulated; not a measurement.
{"material": "amorphous Si₈₉N₁₁ at 2.512 g/cm³", "nominal_atomic_percent": {"N": 11.0, "Si": 89.0}, "how_its_cells_were_made": "Learned potentials (NEPs) cooled 6 melts of about 100 atoms (starting temperature 2500 to 2900 K) at 4.7 to 320 K/ps, at the stated density. Of several coolings of each, the amorphous one of lowest energy was annealed by the learned potential PET-MAD. The amorphous ones were 6 from NEP89. VASP, in r²SCAN+rVV10 without spin, then relaxed each glass's atoms at 0 K. Springs hindered gas molecules from forming while it was hot. The density is an input. So fast a quench leaves far more dangling bonds than a real film has, and the composition may really crystallise or unmix.", "cell": "Number 5 of 6. One cell's values scatter about the glass's.", "atoms_in_the_cell": {"N": 12, "Si": 91}, "structure": {"method": "A learned potential's quench, last relaxed in r²SCAN+rVV10 by our DFT code.", "cubic_cell_side_angstrom": 12.166, "positions_angstrom": {"N": [[5.35, 11.36, 8.94], [3.37, 1.78, 4.64], [0.58, 2.45, 4.8], [10.34, 0.52, 2.98], [7.32, 6.63, 9.57], [2.67, 11.43, 8.37], [6.01, 8.99, 10.19], [0.55, 5.16, 3.77], [9.01, 8.72, 10.53], [2.45, 4.23, 5.78], [1.98, 1.7, 7.05], [10.53, 3.36, 4.26]], "Si": [[2.1, 9.09, 6.38], [11.81, 11.65, 7.7], [2.36, 2.86, 1.48], [8.31, 9.42, 5.36], [11.1, 2.28, 5.46], [8.71, 2.53, 7.56], [10.75, 5.4, 10.05], [6.61, 1.38, 0.33], [3.83, 11.99, 9.48], [9.28, 3.93, 3.27], [4.0, 5.75, 10.09], [1.36, 10.24, 8.32], [10.25, 0.27, 4.7], [8.41, 5.53, 6.44], [7.11, 4.95, 0.07], [10.62, 8.67, 5.23], [11.77, 0.35, 2.01], [4.65, 8.09, 0.82], [3.58, 4.52, 7.1], [6.81, 4.94, 3.98], [5.74, 9.7, 8.61], [0.04, 2.69, 1.47], [8.32, 0.25, 7.77], [8.17, 10.9, 1.57], [11.76, 7.35, 11.08], [1.73, 5.62, 4.99], [7.72, 9.07, 7.55], [8.96, 0.89, 1.96], [6.01, 2.07, 10.4], [0.5, 1.88, 10.46], [2.48, 1.53, 11.71], [10.01, 11.47, 9.0], [6.07, 11.1, 2.74], [10.67, 0.63, 10.8], [11.1, 7.62, 7.34], [4.68, 10.02, 4.28], [0.66, 4.29, 10.57], [10.21, 8.95, 11.83], [0.56, 1.62, 8.1], [11.57, 10.81, 5.57], [3.37, 11.47, 11.88], [6.11, 3.97, 1.96], [7.11, 6.85, 7.83], [3.45, 6.37, 3.6], [12.13, 3.53, 3.62], [6.45, 0.6, 4.35], [11.59, 8.35, 2.99], [3.41, 6.26, 0.08], [2.67, 4.09, 9.21], [7.41, 8.0, 10.64], [7.93, 7.64, 2.64], [7.12, 11.39, 11.71], [6.76, 0.06, 9.48], [9.61, 9.14, 8.91], [2.74, 7.37, 8.91], [6.86, 3.41, 8.77], [2.78, 0.13, 6.85], [1.57, 11.64, 2.97], [6.86, 7.19, 0.64], [8.88, 6.07, 4.14], [5.36, 2.98, 7.0], [1.28, 8.71, 10.14], [1.46, 10.09, 12.05], [1.2, 7.06, 6.94], [2.09, 2.56, 5.55], [4.91, 6.49, 7.02], [9.58, 9.03, 1.87], [11.46, 11.08, 0.02], [6.33, 5.28, 10.04], [9.33, 4.32, 11.67], [1.46, 9.44, 2.16], [9.11, 1.92, 12.03], [4.07, 8.6, 7.44], [4.62, 1.09, 5.74], [10.6, 4.44, 1.4], [4.79, 0.37, 1.49], [3.77, 2.13, 9.91], [3.15, 1.24, 2.97], [3.81, 4.72, 1.82], [1.07, 5.99, 0.2], [1.69, 11.0, 5.19], [5.42, 6.53, 4.8], [3.53, 8.56, 2.81], [10.36, 5.42, 7.73], [12.11, 6.06, 2.35], [6.47, 8.53, 4.23], [5.34, 9.86, 11.58], [7.46, 2.34, 3.07], [10.97, 3.16, 7.57], [8.19, 11.76, 5.53], [7.3, 3.54, 5.84]]}}, "density": {"method": "It's an input.", "g_per_cm3": 2.51}, "pressure": {"method": "The static pressure at that density, in r²SCAN+rVV10 by our DFT code.", "known_error": "It was within 1.5 GPa of VASP's in 19 films. It depends on the quench, and isn't a prediction of a deposited film's stress.", "gpa": 1.9}, "thermal_conductivity": {"method": "Calculated by the harmonic theory of Allen and Feldman, in r²SCAN+rVV10 without spin, by our plane-wave PAW DFT code. That relaxed the cell's atoms again at its volume, to 0.003 eV/Å, and found its force constants by perturbation theory, at 500 eV and the k-point (¼, ¼, ¼). They were interpolated to 4×4×4 wavevectors. The long-ranged forces of the Born charges are left out in this cell, where the filled and empty levels at that k-point, which may be a defect's, lie within 0.5 eV, and the levels there are smeared by 0.05 eV. A mode's diffusivity sums its couplings to the others by the heat flux, and we gave that sum's delta function a Gaussian's standard deviation of 1.1 meV, which is four spacings of the lower half of the modes. The modes have Bose–Einstein statistics, and the structure is frozen at every temperature. Anharmonicity, the long free paths of sound waves, any electrons' heat and a film's interfaces are left out.", "known_error": "It failed its check, and can read far too low. For 17 films of silicon nitride, silicon and carbon at room temperature, it gave a median 0.7 of the measured value, and 0.4 to 1.0 for eight in ten. It told them apart no better than one constant does. Hydrogenated silicon came out at a third of the measured value, and a bulk diamond-like carbon at under a tenth. Three carbon films read 0.8 to 1.5 at room temperature, and 0.4 to 0.9 at 100 K.", "cautions": ["Some of these results are doubtful; see the notes after them."], "at_300_k_w_per_m_k": 0.775, "along_x_y_and_z_at_300_k_w_per_m_k": [0.826, 0.75, 0.749], "by_temperature_w_per_m_k": {"100 K": 0.445, "150 K": 0.598, "200 K": 0.687, "250 K": 0.741, "300 K": 0.775, "400 K": 0.813, "500 K": 0.832, "600 K": 0.842}, "notes_on_the_results": {"cautions": ["In this cell, halving or doubling the Gaussian changes the value at 100 K by 16%."]}}, "run_times": ["r²SCAN+rVV10 relaxation, perturbation theory and Allen–Feldman sums in our DFT code (103 atoms): 701 s on 16 vCPUs (AMD EPYC)."]}